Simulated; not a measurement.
{"material": "A free film of polar orthorhombic (Pca2₁) ZrO2 with (001) faces, 6 layers of cations thick, in a 1×2 cell, at its crystal's own lattice, with 2 × (OH⁻ added on the polarisation's positive face and H⁺ added on its negative one) in the cell, doped with 1 × (2 Al for Zr and 1 O vacancy) in the cell", "series": ["A free film of a compound in the phase polar orthorhombic (Pca2₁) with (001) faces, 6 layers of cations thick, in a 1×2 cell, at its crystal's own lattice, with 2 × (OH⁻ added on the polarisation's positive face and H⁺ added on its negative one) in the cell, doped with 1 × (2 Al for the host's cation and 1 O vacancy) in the cell. What changes is the compound.", "A free film of ZrO2, 6 layers of cations thick, with 4 in each, at its crystal's own lattice, doped with 1 × (2 Al for Zr and 1 O vacancy) in the cell. What changes is the phase and its face.", "A free film of polar orthorhombic (Pca2₁) ZrO2 with (001) faces, 6 layers of cations thick, in a 1×2 cell, at its crystal's own lattice, with 2 × (OH⁻ added on the polarisation's positive face and H⁺ added on its negative one) in the cell, doped with 1 × (a dopant's neutral group) in the cell. What changes is the dopant."], "method": "Plane-wave PAW DFT in VASP 6.6.1, with static nuclei and a 600 eV cutoff, on a neutral periodic film of Zr22Al2O49H4 with 14 Å of vacuum and a dipole correction. It was cut from the crystal's r²SCAN+rVV10 structure (indexed on a cell of 5.273, 5.062 and 5.085 Å at 90.0°, 90.0° and 90.0°), with a face of 5.062 × 10.546 Å at 90.0°. Energies are on a 2×1 k-mesh that is shifted off Γ. Levels are on a 2×1 one with Γ, which can miss a band's edge, and so are HSE06's energies, as differences from r²SCAN+rVV10's. One-shot HSE06 is HSE06's energy and levels on r²SCAN+rVV10's orbitals, without self-consistency. There is no vibrational energy, substrate or electrode. The cell has 24 cation sites, 4 in each layer, so the dopants aren't dilute. At each depth the learned potential PET-MAD, with an electrostatic term of ours, searched their sites and surroundings, from the undoped film's r²SCAN+rVV10 structure. The dopants stay in the named layers of cations, or for an anion beside them, and anything that only balances their charge may lie about a layer further. The middle is only 2 layers under a face's, so it isn't the bulk. It is both central layers, which dopants may share, so the sign of the vacuum's step there can depend on which the search took. The faces' water and hydroxyls start as in the undoped film. Their protons may move, and their O may be replaced or taken, but they weren't otherwise searched again. A vacancy is the undoped film's site that ends empty, so one at an adsorbed water's or hydroxyl's place means that this has filled the vacancy in the lattice. r²SCAN+rVV10 relaxed the lowest few, with every atom free and steps from PET-MAD, and the other functionals' values are single points on the lowest that keeps the phase, or failing that the lowest. For the solution energy the undoped film takes up 2 cations of corundum and gives off 2 cations of monoclinic ZrO2. By our own mark, a doped film keeps its phase if the bonds of the half of its cations that lie furthest from the dopants are, as vectors, within 0.16 Å of the undoped film's on average.", "known_errors": ["r²SCAN+rVV10's segregation energies, against 4 estimated from annealed surfaces (Y in ZrO2 and Al2O3, Ca in MgO and Mg in Al2O3): 143% off on average (our mark is 50%), and 3 are too large in size; 4 of 4 have the right sign. This missed our marks. Their trends across dopants, and the solution energies, are unchecked.", "The crystals' ionisation energies in HSE06, one-shot or self-consistent, against 9 from photoemission on oxides and GaN: 7% off on average (our mark is 10%), and 3 are too large in size; the changes between them are 71% off (mark 50%), and 24 of 27 go the right way. This missed our marks.", "A search with twice the effort, from another seed, found a lower form, by over 0.05 eV a cell, in 3 of 35 of the dopants' depths that keep their phase. The largest gain was 1.05 eV a cell, or 70% of their mean solution energy.", "With hydrogen on the faces, the levels depend on which of several nearly tied arrangements is lowest. In 33 of our first 94 watered films with several forms, those within 0.1 eV of each other differed by over 0.5 eV in the vacuum's step, and by up to 1.9 eV, or 30% of an ionisation energy.", "In PBEsol, Quantum ESPRESSO's energies for each area differ from VASP's by 1.1% on average, in 82 of our bare films.", "On average over the 319 of our bare ZrO2 films that had both, one-shot HSE06 differs from self-consistent HSE06 by 0.2% in the energy for each area, +0.05 eV (+0.6%) in the ionisation energy and +0.12 eV (+2.4%) in the gap.", "A dopant's own empty level may be further off. One-shot gaps are wider than self-consistent ones by 10% in TiO2, 32% in CeO2, and within 5% of them in our other compounds that had both.", "A doped film often has several nearly tied forms, and which is lowest can change the vacuum's step by 1 eV, or as much as its whole size."], "doubts": ["Some of these results are doubtful; see the notes after them."], "thickness_at_the_crystal's_density_nm": 1.53, "the_polarisation's_positive_face": "bottom", "segregation_energy_eV_per_Al": {"about": "The film's energy with the dopants there, over that with them in its middle.", "in the top layer": {"r²SCAN+rVV10": -0.989, "r²SCAN": -0.911, "PBEsol": -0.874, "LDA": -1.03, "one-shot HSE06": -0.92, "methods_agree_on_the_sign": "yes"}, "in the bottom layer": {"r²SCAN+rVV10": -0.8, "r²SCAN": -0.683, "PBEsol": -0.639, "LDA": -0.765, "one-shot HSE06": -0.594, "methods_agree_on_the_sign": "yes"}}, "about_the_edges": "Against the vacuum beside each face. The film's own edges are its last filled and first empty levels, wherever in the film they lie.", "the_undoped_film's_own_edges_eV": {"r²SCAN+rVV10": {"top": {"ionisation_energy": 5.89, "electron_affinity": 1.75}, "bottom": {"ionisation_energy": 6.8, "electron_affinity": 2.66}, "gap": 4.14}, "one-shot HSE06": {"top": {"ionisation_energy": 6.64, "electron_affinity": 1.3}, "bottom": {"ionisation_energy": 7.55, "electron_affinity": 2.22}, "gap": 5.34}}, "about_the_sites": "Coordinations are Hoppe's effective ones, with their weighted bond lengths, and charges are Bader's. A vacancy's place is the undoped film's O site that is left over when the others are paired with the doped film's anions. Those often move so that two or more sites share the vacancy, and another of them, a few Å away, could then as well have been given.", "with_the_dopants": {"in the top layer": {"search": "PET-MAD relaxed 1307 starts, of which 0 left the phase, and r²SCAN+rVV10 relaxed 5. Of PET-MAD's starts, 20 came from the forms that like dopants or hosts take. The others ended +0.02, +0.08, +0.08 and +0.13 eV from this one.", "r²SCAN+rVV10_change_in_the_bonds_far_from_them_A": 0.01, "that_change_in_each_layer_from_the_top_A": [0.73, 0.3, 0.07, 0.03, 0.01, 0.01], "solution_energy_eV_per_Al": {"r²SCAN+rVV10": 0.126, "r²SCAN": 0.074, "PBEsol": 0.064, "LDA": 0.075, "one-shot HSE06": -0.023, "methods_agree_on_the_sign": "too close to tell"}, "change_from_the_undoped_film_in_the_top's_vacuum_over_the_bottom's_eV": {"r²SCAN+rVV10": 1.02, "r²SCAN": 1.02, "PBEsol": 0.98, "LDA": 0.99}, "the_film's_own_edges_eV": {"r²SCAN+rVV10": {"top": {"ionisation_energy": 6.82, "electron_affinity": 2.76}, "bottom": {"ionisation_energy": 6.71, "electron_affinity": 2.66}, "gap": 4.05}, "one-shot HSE06": {"top": {"ionisation_energy": 7.6, "electron_affinity": 2.32}, "bottom": {"ionisation_energy": 7.49, "electron_affinity": 2.21}, "gap": 5.27}}, "r²SCAN+rVV10_sites": [{"what": "Al", "depth_under_the_top_layer_A": -0.29, "coordination": 3.9, "bond_A": 1.783, "bader_charge_e": 2.48}, {"what": "Al", "depth_under_the_top_layer_A": 0.06, "distances_to_those_before_A": [2.71], "coordination": 4.0, "bond_A": 1.757, "bader_charge_e": 2.47}, {"what": "O vacancy", "depth_under_the_top_layer_A": -1.25, "distances_to_those_before_A": [3.82, 3.26]}]}, "in the middle": {"search": "PET-MAD relaxed 1074 starts, of which 399 left the phase, and r²SCAN+rVV10 relaxed 4. Of PET-MAD's starts, 15 came from the forms that like dopants or hosts take. The others ended -0.61 (out of the phase), +0.15 and +0.18 eV from this one.", "r²SCAN+rVV10_change_in_the_bonds_far_from_them_A": 0.15, "that_change_in_each_layer_from_the_top_A": [0.04, 0.1, 0.13, 0.64, 0.43, 0.31], "solution_energy_eV_per_Al": {"r²SCAN+rVV10": 1.115, "r²SCAN": 0.985, "PBEsol": 0.938, "LDA": 1.105, "one-shot HSE06": 0.897, "methods_agree_on_the_sign": "yes"}, "change_from_the_undoped_film_in_the_top's_vacuum_over_the_bottom's_eV": {"r²SCAN+rVV10": -0.27, "r²SCAN": -0.28, "PBEsol": -0.25, "LDA": -0.25}, "the_film's_own_edges_eV": {"r²SCAN+rVV10": {"top": {"ionisation_energy": 5.7, "electron_affinity": 1.74}, "bottom": {"ionisation_energy": 6.89, "electron_affinity": 2.93}, "gap": 3.96}, "one-shot HSE06": {"top": {"ionisation_energy": 6.45, "electron_affinity": 1.29}, "bottom": {"ionisation_energy": 7.64, "electron_affinity": 2.47}, "gap": 5.17}}, "r²SCAN+rVV10_sites": [{"what": "Al", "depth_under_the_top_layer_A": 7.07, "coordination": 4.8, "bond_A": 1.84, "bader_charge_e": 2.49}, {"what": "Al", "depth_under_the_top_layer_A": 7.41, "distances_to_those_before_A": [3.84], "coordination": 4.0, "bond_A": 1.819, "bader_charge_e": 2.5}, {"what": "O vacancy", "depth_under_the_top_layer_A": 8.21, "distances_to_those_before_A": [2.57, 2.19]}]}, "in the bottom layer": {"search": "PET-MAD relaxed 1592 starts, of which 7 left the phase, and r²SCAN+rVV10 relaxed 6. Of PET-MAD's starts, 17 came from the forms that like dopants or hosts take. DFT was given 1 of its starts since a like film or a separate search had ended in that form. The others ended +0.08, +0.08, +0.34, +0.38 and +0.43 eV from this one.", "r²SCAN+rVV10_change_in_the_bonds_far_from_them_A": 0.01, "that_change_in_each_layer_from_the_top_A": [0.0, 0.01, 0.02, 0.07, 0.15, 0.64], "solution_energy_eV_per_Al": {"r²SCAN+rVV10": 0.316, "r²SCAN": 0.302, "PBEsol": 0.299, "LDA": 0.34, "one-shot HSE06": 0.303, "methods_agree_on_the_sign": "yes"}, "change_from_the_undoped_film_in_the_top's_vacuum_over_the_bottom's_eV": {"r²SCAN+rVV10": 0.97, "r²SCAN": 0.97, "PBEsol": 0.96, "LDA": 0.99}, "the_film's_own_edges_eV": {"r²SCAN+rVV10": {"top": {"ionisation_energy": 5.96, "electron_affinity": 1.75}, "bottom": {"ionisation_energy": 5.9, "electron_affinity": 1.69}, "gap": 4.21}, "one-shot HSE06": {"top": {"ionisation_energy": 6.72, "electron_affinity": 1.32}, "bottom": {"ionisation_energy": 6.67, "electron_affinity": 1.27}, "gap": 5.4}}, "r²SCAN+rVV10_sites": [{"what": "Al", "depth_under_the_top_layer_A": 12.09, "coordination": 4.8, "bond_A": 1.849, "bader_charge_e": 2.5}, {"what": "Al", "depth_under_the_top_layer_A": 12.07, "distances_to_those_before_A": [5.27], "coordination": 4.8, "bond_A": 1.846, "bader_charge_e": 2.5}, {"what": "O vacancy", "depth_under_the_top_layer_A": 13.89, "distances_to_those_before_A": [2.54, 4.94]}]}}, "r²SCAN+rVV10_structure_with_the_dopants_in_the_top_layer": {"cell_A": [[5.062, 0.0, 0.0], [0.0, 10.546, 0.0], [0.0, 0.0, 30.7]], "fractional_positions": {"H": "0.4292 0.1347 0.7717; 0.9802 0.1110 0.6867; 0.7251 0.4483 0.2415; 0.3435 0.1780 0.2283", "O": "0.3507 0.1354 0.7432; 0.7008 0.9313 0.7348; 0.5627 0.4156 0.7330; 0.9302 0.6944 0.6854; 0.1700 0.9415 0.6816; 0.9822 0.1996 0.6781; 0.1182 0.4349 0.6731; 0.4945 0.1212 0.6617; 0.5975 0.3653 0.6514; 0.6495 0.8798 0.6510; 0.5144 0.6051 0.6504; 0.1189 0.8092 0.5928; 0.9860 0.0579 0.5925; 0.9668 0.5605 0.5922; 0.1182 0.3072 0.5918; 0.5110 0.1213 0.5749; 0.5883 0.3727 0.5712; 0.5807 0.8719 0.5703; 0.5000 0.6242 0.5692; 0.1254 0.4285 0.5110; 0.9689 0.1776 0.5102; 0.9698 0.6770 0.5086; 0.1192 0.9272 0.5086; 0.5037 0.1076 0.4908; 0.5855 0.3586 0.4896; 0.5884 0.8596 0.4879; 0.5067 0.6104 0.4877; 0.1212 0.3048 0.4305; 0.9660 0.0535 0.4281; 0.9615 0.5527 0.4277; 0.1363 0.8014 0.4277; 0.4990 0.1216 0.4079; 0.5790 0.3743 0.4078; 0.5050 0.6238 0.4041; 0.5977 0.8728 0.4037; 0.9375 0.1920 0.3523; 0.1297 0.9294 0.3499; 0.1186 0.4348 0.3485; 0.9736 0.6807 0.3484; 0.4723 0.1183 0.3263; 0.5712 0.3604 0.3258; 0.5888 0.8674 0.3182; 0.5090 0.6131 0.3176; 0.9098 0.0494 0.2823; 0.0952 0.2997 0.2707; 0.1577 0.8141 0.2663; 0.9642 0.5641 0.2635; 0.5754 0.3892 0.2427; 0.4649 0.1168 0.2407", "Al": "0.4553 0.0076 0.7068; 0.8810 0.8560 0.6951", "Zr": "0.3524 0.2902 0.6967; 0.7706 0.5157 0.6901; 0.3238 0.9709 0.6145; 0.7868 0.2215 0.6143; 0.7608 0.7284 0.6119; 0.3138 0.4809 0.6103; 0.3155 0.2560 0.5316; 0.7824 0.0076 0.5310; 0.7760 0.5065 0.5298; 0.3109 0.7589 0.5288; 0.3070 0.4769 0.4489; 0.7754 0.2227 0.4486; 0.3131 0.9743 0.4470; 0.7853 0.7265 0.4468; 0.2987 0.2579 0.3686; 0.7591 0.5036 0.3657; 0.3378 0.7619 0.3636; 0.7764 0.0156 0.3629; 0.8440 0.7279 0.2899; 0.2718 0.9882 0.2859; 0.2733 0.4617 0.2851; 0.7416 0.2263 0.2834"}}, "notes_on_the_results": {"doubts": ["With the host's own atoms put back, the film with the dopants in the top layer relaxes in PET-MAD to 1.28 eV over the undoped film, so its values probably include a lasting rearrangement of the host or its protons.", "The film with the dopants in the middle is only metastable. Another, in which the bonds far from them change by 0.39 Å, lies 0.61 eV a cell lower in r²SCAN+rVV10. No barrier towards the lower film was calculated, so this one may only rest on a shoulder on the way there.", "With the host's own atoms put back, the film with the dopants in the bottom layer relaxes in PET-MAD to 0.73 eV over the undoped film, so its values probably include a lasting rearrangement of the host or its protons.", "With the dopants in the middle, the bonds of a face's layer change by 0.31 Å, though the film passes our mark, so the values that count from it include that rearrangement.", "The undoped film may have such a lower form too, whether or not its own record has found one, so this doesn't show that the dopants cause it."]}, "run_times": ["a crystal's r²SCAN+rVV10 relaxation in VASP, with steps from PET-MAD, 2 runs (12 atoms): 274 to 1,361 s each on 16 vCPUs (AMD EPYC).", "a search of the faces with the learned potential PET-MAD, 4 runs (36 to 78 atoms): 276 to 700 s each on 16 vCPUs (AMD EPYC, Intel Xeon).", "a film's r²SCAN+rVV10 relaxation in VASP, with steps from PET-MAD, 19 runs (77 to 78 atoms): 707 to 2,140 s each on 16 vCPUs (AMD EPYC, Intel Xeon).", "a search of the dopants' sites with the learned potential PET-MAD, 16 runs (77 atoms): 319 to 1,511 s each on 32 vCPUs (AMD EPYC, Intel Xeon).", "a search of the dopants' sites with the learned potential PET-MAD, 10 runs (77 atoms): 96 to 175 s each on 8 vCPUs (AMD EPYC, Intel Xeon).", "a film's single points in VASP, in r²SCAN+rVV10, r²SCAN, PBEsol and the LDA, with Bader's charges by critic2, 4 runs (77 to 78 atoms): 1,629 to 3,666 s each on 16 vCPUs (AMD EPYC).", "a film's one-shot HSE06 single point in VASP, after one in r²SCAN+rVV10, 4 runs (77 to 78 atoms): 751 to 1,054 s each on 32 vCPUs (AMD EPYC).", "a crystal's single points in VASP, in r²SCAN+rVV10, r²SCAN, PBEsol and the LDA, with Bader's charges by critic2, 2 runs (10 to 24 atoms): 283 to 511 s each on 8 vCPUs (AMD EPYC).", "a crystal's one-shot HSE06 single point in VASP, after one in r²SCAN+rVV10 (24 atoms): 177 s on 16 vCPUs (AMD EPYC).", "a crystal's r²SCAN+rVV10 relaxation in VASP, with steps from PET-MAD (10 atoms): 385 s on 8 vCPUs (AMD EPYC).", "a crystal's one-shot HSE06 single point in VASP, after one in r²SCAN+rVV10, 2 runs (10 to 12 atoms): 153 to 197 s each on 8 vCPUs (AMD EPYC).", "a crystal's single points in VASP, in r²SCAN+rVV10, r²SCAN, PBEsol and the LDA, with Bader's charges by critic2 (12 atoms): 179 s on 16 vCPUs (AMD EPYC)."]}